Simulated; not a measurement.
{"formula": "CsTeSe3", "space_group": "P2_1/c", "property": "spin–orbit splittings at the band edges", "method": {"name": "r²SCAN with spin–orbit coupling", "program": "dft", "known_error": "In our tests on 11 semiconductors with no atom heavier than tellurium, r²SCAN's split-off energies were typically 5% under the measured ones (in Carrier and Wei, arXiv:cond-mat/0403409), while its gaps are usually too narrow, and its spin splittings have had only one test against measurement (Sakano et al., arXiv:1205.3005)."}, "notes": ["The bands, and so the gap, were made self-consistent with spin–orbit coupling, with no atom moved.", "The crystal has an inversion, which with time reversal keeps every level twofold, so no band's spins are split.", "Coordinates of k are in the reciprocal axes of the conventional cell.", "The remaining notes are on the crystal's structure and ground state.", "Without spin–orbit coupling, a narrow gap in r²SCAN+rVV10 of a compound of Sb, Te, Hg or Tl can be too wide as well as too narrow."], "structure": {"cell": {"a": 7.44, "b": 6.756, "c": 13.426, "beta": 95.66}, "sites": [["Cs", "4e", 0.1384, 0.1104, 0.3568], ["Te", "4e", 0.3762, 0.5663, 0.6246], ["Se", "4e", 0.1151, 0.5975, 0.4678], ["Se", "4e", 0.3469, 0.0059, 0.7095], ["Se", "4e", 0.4528, 0.1982, 0.5798]], "relaxed_in": "r²SCAN+rVV10", "starting_structure": "a calculated one from the Materials Project"}, "values": {"r²SCAN_gap_without_the_coupling_eV": 0.92, "r²SCAN_gap_with_the_coupling_eV": 0.9, "valence_top_at": "zone-boundary point k = (0.5, 0, 0)", "conduction_bottom_at": "near k = (0, 0.19, 0)", "valence_spin_splitting_meV": 0, "valence_spin_splitting_coefficient_α_eV_Å": 0, "conduction_spin_splitting_meV": 0, "conduction_spin_splitting_coefficient_α_eV_Å": 0}, "ground_state": {"method": "r²SCAN+rVV10", "program": "dft", "energy_above_hull_meV_per_atom": 0, "magnetic_order": "none"}, "notes_on_the_results": {"notes": ["Without the coupling, neither edge is a threefold level that lies clear of the other bands, so no split-off energy is given."]}, "run_times": {"this_property": ["r²SCAN single point (20 atoms, 18 k-points): 13 s on 4 vCPUs (Intel Xeon 6975P-C).", "r²SCAN single point (20 atoms, 60 k-points): 12 s on 16 vCPUs (AMD EPYC).", "r²SCAN single point with band energies, 3 runs (20 atoms, 18 k-points): from 16 s (bands at 10 k-points) to 97 s (bands at 26 k-points) on 4 vCPUs, summing to 3.1 min.", "r²SCAN+SOC single point with band energies (20 atoms, 18 k-points, with a search for the band edges over many further k-points): 31 s on 16 vCPUs (AMD EPYC).", "Together these used 25 vCPU-minutes."]}}